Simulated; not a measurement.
{"formula": "NaSrAlF6", "space_group": "Pna2_1", "property": "band gap", "method": {"name": "HSE06, without phonons or spin–orbit coupling, but for the values that name the coupling", "program": "dft"}, "values": {"band_gap_eV": 9.56, "gap_type": "direct", "valence_top_at": "Γ", "conduction_bottom_at": "Γ", "least_direct_gap_eV": 9.56, "band_gap_with_spin_orbit_eV": 9.56}, "structure": {"cell": {"a": 18.163, "b": 5.28, "c": 9.414}, "sites": [["Na", "4a", 0.0672, 0.2334, 0], ["Na", "4a", 0.1864, 0.742, 0.096], ["Sr", "4a", 0.1135, 0.7422, 0.7303], ["Sr", "4a", 0.1352, 0.2408, 0.3669], ["Al", "4a", 0.0057, 0.7326, 0.1246], ["Al", "4a", 0.246, 0.2467, 0.9704], ["F", "4a", 0.0353, 0.0106, 0.5244], ["F", "4a", 0.037, 0.4542, 0.2185], ["F", "4a", 0.0602, 0.4773, 0.539], ["F", "4a", 0.0585, 0.1999, 0.7639], ["F", "4a", 0.0693, 0.6662, 0.9788], ["F", "4a", 0.0749, 0.9401, 0.1937], ["F", "4a", 0.1793, 0.0312, 0.9006], ["F", "4a", 0.1824, 0.3026, 0.1171], ["F", "4a", 0.189, 0.6898, 0.3311], ["F", "4a", 0.1901, 0.9651, 0.5562], ["F", "4a", 0.2107, 0.5191, 0.8774], ["F", "4a", 0.211, 0.4922, 0.5682]], "relaxed_in": "r²SCAN", "starting_structure": "a measured one from the Crystallography Open Database"}, "ground_state": {"method": "r²SCAN", "program": "dft", "energy_above_hull_meV_per_atom": 0, "band_gap_eV": 8.19, "magnetic_order": "none"}, "notes_on_the_results": {"notes": ["Spin–orbit coupling doesn't change the gap in r²SCAN on this structure, and so is taken not to change HSE06's."], "on_the_method": {"known_error": "In our tests on 19 halides to which it gave over 6 eV, HSE06 was 2 eV narrower than the measured gap on average."}}, "run_times": {"this_property": ["HSE06 single point with band energies (72 atoms, 6 k-points, bands at 6 k-points): 92 s on 32 vCPUs (Intel Xeon).", "r²SCAN+SOC single point with band energies (72 atoms, 12 k-points, with a search for the band edges over many further k-points): 11 min on 16 vCPUs (AMD EPYC).", "Together these used 3.7 vCPU-hours.", "Of these, the runs added for a study of the band edges with spin–orbit coupling (methods run: r²SCAN+SOC) used 2.9 vCPU-hours.", "A calculation may also rest on runs that weren't added for it."]}}